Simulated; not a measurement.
{"formula": "Sr2PtHfO6", "space_group": "C2/m", "property": "elastic stiffness", "method": {"name": "r²SCAN, from the stresses under small strains with the atoms relaxed, at 0 K", "program": "dft", "known_error": "In our tests of r²SCAN on semiconductors and insulators without moments, the bulk modulus was typically 6% from the measured one (167 crystals), and the shear modulus 4%, mostly too high (57)."}, "notes": ["The values leave out spin–orbit coupling.", "The remaining notes are on the crystal's structure and ground state.", "In our tests on compounds of Rh, Ir, Pd, Pt or Au with oxygen or a halogen, the gap in r²SCAN was typically 30 to 50% narrower than HSE06's, which may itself be too wide."], "caution": "Some of these results are doubtful; see the notes after them.", "structure": {"cell": {"a": 9.821, "b": 5.658, "c": 5.724, "beta": 125.46}, "sites": [["Sr", "4i", 0.2515, 0, 0.7564], ["Pt", "2a", 0, 0, 0], ["Hf", "2d", 0, 0.5, 0.5], ["O", "4i", 0.247, 0, 0.3093], ["O", "8j", 0.0334, 0.247, 0.7862]], "relaxed_in": "r²SCAN", "starting_structure": "a calculated one, made by putting other elements into a structure from the Materials Project or the Crystallography Open Database and relaxing it with the learned potential PET-OMat"}, "values": {"bulk_modulus_GPa": null, "shear_modulus_GPa": null, "young_modulus_GPa": null, "poisson_ratio": null, "elastically_stable": null, "elastic_constants_GPa": null, "density_g_per_cm3": 8.27}, "ground_state": {"method": "r²SCAN", "program": "dft", "energy_above_hull_meV_per_atom": 0, "magnetic_order": "none"}, "notes_on_the_results": {"notes": ["A strain of about 1% moves atoms by up to 0.31 Å, too far for the stresses to be taken as linear in it, so there are no reliable elastic constants. The crystal is very soft along that motion, or unstable. Atoms of the site O2, counting that element's sites in the structure's order, move furthest, one of them roughly along [110], under the strain ε₅ = +1.5%, ε₆ = −1.5% (x along a and y in the plane of a and b).", "A linear fit to the stresses all the same gives, in GPa, C₁₁ = 287, C₁₂ = 108, C₁₃ = 150, C₂₂ = 292, C₂₃ = 129, C₃₃ = 285, C₄₄ = 53.5, C₅₅ = 90.5, C₆₆ = 37.4, C₁₅ = −2.2, C₂₅ = −29.9, C₃₅ = 12.2, C₄₆ = −29.5 (atoms relaxed under strains of about 1%, x along a and y in the plane of a and b). Hill's mean of those gives a bulk modulus of 181 GPa and a shear modulus of 54.9 GPa. These numbers may be far off, and don't count as results."]}, "run_times": {"this_property": ["r²SCAN relaxation in a fixed cell for the elastic constants, 8 runs (10 atoms, 5×5×5 k-mesh): from 8 s (3 steps) to 23 s (5 steps) on 16 vCPUs, summing to 1.9 min."]}}